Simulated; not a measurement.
{"formula": "LaCuSi", "space_group": "P6_3/mmc", "property": "optical response and colour of a metal", "method": {"name": "r²SCAN", "program": "our DFT code", "known_error": "In our tests on 21 metals, its reflectance near 633 nm missed the measured one by 4 percentage points in the median, but by 19 to 28 in copper, TiN and AuAl₂, and in an earlier test by 38 in VN."}, "notes": ["The spectrum is that of independent particles, without local fields or spin–orbit coupling. The free electrons' damping isn't calculated, but taken as 0.1 eV. The transitions between bands are smeared by 0.1 eV, and their lifetimes, which would smooth peaks and dips, are left out.", "A reflectance is a flat surface's at normal incidence, and the colour is that of its mirror reflection in daylight. They and ε are means over polarisations. The film is free-standing and has that mean ε, and the sunlight is AM1.5G. The sphere is far smaller than the wavelength, and a value for a range is a mean over photon energy. The dip is the lowest clear local minimum from 390 to 750 nm, and its place is only rough.", "r²SCAN puts the filled d bands of Cu too high, so any transitions from them begin too low, in a true metal by some tenths of an eV. r²SCAN misplaces the f levels of La, so the transitions from or to them are unreliable.", "The lowest plasmon is taken as the first energy at which ε₁ rises through zero with an ε₂ under 2, or under 5 if that zero is sharp. The strongest peak of energy loss can lie far higher. Over 8 eV ε₁ often grazes zero, so the plasmon can be many eV wide, and another zero could have counted. Its energy hasn't been tested against measurement."], "structure": {"cell": {"a": 4.215, "c": 8.389}, "sites": [["La", "2a", 0, 0, 0], ["Cu", "2c", "1/3", "2/3", 0.25], ["Si", "2d", "1/3", "2/3", 0.75]], "relaxed_in": "r²SCAN", "starting_structure": "a measured one from the Crystallography Open Database"}, "values": {"unscreened_plasma_energy_of_free_electrons_eV": 2.38, "least_unscreened_plasma_energy_over_polarisations_eV": 1.4, "polarisation_of_plasmon_and_onset": "across c", "lowest_plasmon_eV": 13.39, "interband_onset_eV": null, "reflectance_percent": {"450 nm": 41, "550 nm": 40, "633 nm": 44, "650 nm": 44}, "permittivity_at_633_nm": {"ε1": 2.8, "ε2": 13}, "dip_in_reflectance": {"wavelength_nm": 500, "reflectance_percent": 37}, "interband_ε2": {"0.5 eV": 12, "0.75 eV": 28, "1 eV": 33, "1.25 eV": 28, "1.5 eV": 18, "2 eV": 13, "3 eV": 12, "5 eV": 9.3}, "colour_CIELAB": {"L*": 70, "a*": 4, "b*": 0, "C*": 4}, "sunlight_absorbed_by_an_opaque_piece_percent": 52, "daylight_through_a_10_nm_film_percent": 37, "width_of_hyperbolic_range_eV": 0.0, "absorption_of_a_small_sphere_in_water_um2_per_um3": {"400 to 700 nm": 16, "700 to 1350 nm": 6.7}, "mean_interband_ε2_from_800_to_2500_nm": 26}, "ground_state": {"method": "r²SCAN", "program": "our DFT code", "energy_above_hull_meV_per_atom": 0, "magnetic_order": "none"}, "notes_on_the_results": {"notes": ["The free electrons' plasma energy is 2.38 eV (2.7 across c and 1.4 along c). The plasmon is given for light polarised across c, where the crystal conducts best. That polarisation's ε₁ first rises through zero at 0.48 eV, but with an ε₂ of 21 that is too damped to count as a plasmon. The lowest zero that is sharp, or has little loss, is the plasmon at 13.39 eV.", "Up to 8 eV, the mean ε₂ of the transitions between bands has local peaks of 38 at 1.1 eV, 13 at 3.2 eV and 9.4 at 5.0 eV. For light polarised across c, the ε₂ of the transitions between bands is already over 1 at 0.3 eV, the lowest energy that is looked at, so no onset is given. A clear window, in which it stays under 1 just above the plasmon, is looked for only where the plasmon lies under 5 eV.", "At 633 nm, depending on the polarisation, it reflects 42% across c and 47% along c, a contrast of 4 points by the unrounded values.", "Between 0.5 and 5 eV, a small sphere of it in water absorbs with its most prominent peak at 4.24 eV, where its cross-section for each volume is 48 μm² per μm³ and ε is −0.28 + 7.1i for the polarisation that absorbs most. The sphere's plasmon needs ε₁ near −3.5 and a small ε₂.", "From 4.88 eV to 5.37 eV, ε₁ is negative for one polarisation and positive for another, and that is the widest of several such stretches. But to count as hyperbolic it has to be larger in size than ε₂ in both, and no such range is 0.05 eV wide. Within that stretch it comes nearest at 5.04 eV, where ε is 1.9 + 9.1i across c and −2.0 + 9.6i along c.", "The remaining notes are on the crystal's structure and ground state.", "An estimate puts this formula's other structure higher. It rests on a stored DFT result in VASP's r²SCAN, shifted by a fit to the scale of our DFT code's r²SCAN. Only the shift depends on a structure that a learned potential relaxed."]}, "run_times": {"this_property": ["Our DFT code, r²SCAN single point with independent-particle optics (6 atoms, 600 k-points, 62 empty bands): 8.6 min on 4 vCPUs (Intel Xeon)."]}}